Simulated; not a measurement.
{"formula": "CePtSb", "space_group": "F-43m", "property": "magnetic ground state among collinear orders", "method": {"name": "r²SCAN+rVV10", "program": "dft", "known_error": "On compounds of Ce, Yb and the actinides in our tests, it told rightly whether a magnet has a net moment or is an antiferromagnet in 29 of 41, and gave moments to 30 of 43 that have no magnetic order. Its competing phases and elements may have used any of our builds. Put on one zero, their energies agreed within 0.13 meV per atom in nine of ten, but about one magnetic run in fifty ended in another state."}, "notes": ["The moments are spins alone, and a site's is that within a sphere whose radius is about 0.4 of its atom's shortest bond.", "The values with spin–orbit coupling rest on a further run, with no atom moved and the spins started along c. All the others leave it out. A small change in Ce's spin doesn't show that the coupling matters little.", "r²SCAN leaves the 4f electron of trivalent Ce at the Fermi level, which can make an insulator a metal. A partly filled 4f shell has several states in r²SCAN, and a calculation can end in one that is up to 0.1 eV per atom above the lowest.", "The moment on Ce is the spin alone, without the orbital moment, which opposes the spin and is usually larger."], "caution": "Some of these results are doubtful; see the notes after them.", "structure": {"cell": {"a": 6.729}, "sites": [["Ce", "4a", 0, 0, 0], ["Pt", "4c", 0.25, 0.25, 0.25], ["Sb", "4b", 0.5, 0.5, 0.5]], "relaxed_in": "r²SCAN+rVV10", "starting_structure": "a calculated one, made by putting other elements into a structure from the Materials Project or the Crystallography Open Database and relaxing it with the learned potential PET-OMat"}, "values": {"magnetic_order": "ferromagnetic", "kind_of_order_is_decided_in_this_method": false, "net_moment_μB_per_formula_unit": 1.0, "magnetisation_T": 0.15, "site_moments_μB": {"Ce": 0.91}, "with_spin_orbit": {"sizes_of_spin_moments_μB": {"Ce": 0.89}, "net_spin_moment_μB_per_formula_unit": 0.99}, "without_it_on_the_same_k_points": {"sizes_of_spin_moments_μB": {"Ce": 0.9}, "net_spin_moment_μB_per_formula_unit": 1.0}, "list_of_orders": [{"order": "spins opposed in 2/3 of the Ce–Ce pairs at 4.76 Å and none at 6.73 Å", "energy_meV_per_magnetic_atom": -1.0}, {"order": "spins opposed in half of the Ce–Ce pairs at 4.76 Å and all at 6.73 Å", "energy_meV_per_magnetic_atom": -0.9}, {"order": "spins opposed in 2/3 of the Ce–Ce pairs at 4.76 Å and 1/3 at 6.73 Å", "energy_meV_per_magnetic_atom": -0.3}, {"order": "parallel spins", "energy_meV_per_magnetic_atom": 0}]}, "ground_state": {"method": "r²SCAN+rVV10", "program": "dft", "energy_above_hull_meV_per_atom": 14}, "notes_on_the_results": {"notes": ["By their coarse meshes of k-points, the list's energies can be several meV off.", "The crystal lies 14 meV per atom above another structure of this formula, one built by analogy with a form of NdPtSb, in space group P6_3mc.", "The magnetic order is undecided, since the lowest states are too close to rank with confidence. One of them has opposed spins and no net moment, and the values are for another.", "This is the lowest state found from five collinear starts. The list's distances and energies, per Ce, are from rougher runs with fewer k-points, on the structure relaxed from parallel spins. With the full k-points, and relaxed only where that promised a gain, the best other state lies within 0.1 meV per Ce of it. The gap depends on the order: in r²SCAN+rVV10 and on the same k-points, another state, with opposed spins and no net moment, has a gap that is 0.09 eV wider. The list leaves out the state without moments, which lies at +281.", "In our tests on intermetallic compounds and pnictides of trivalent Ce, HSE06 closed so narrow a gap in about half, and widened it in most others. So the gap in r²SCAN+rVV10 can be too wide as well as too narrow, and the crystal may be a metal."]}}